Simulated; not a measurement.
{"formula": "MnZn8", "space_group": "I4/mmm", "property": "relaxed structure and formation energy", "method": {"name": "r²SCAN", "program": "dft", "known_error": "On magnetic metals in our tests, it missed measured formation enthalpies by 0.08 eV per atom and volumes by 2% on average. Its competing phases and elements may have used one too. Put on one zero, their energies agreed within 0.13 meV per atom in nine of ten, but about one magnetic run in fifty ended in another state."}, "notes": ["A learned potential took the relaxation's first steps, and DFT finished it. No distortion of lower symmetry was looked for, except any that an order of spins or orbitals brings, so the crystal may be unstable against one.", "The hull is built from a list of measured and predicted phases of these elements, in the same method. Most of those were relaxed by a learned potential and then loosely by DFT, which in a few left the potential's cell as it was.", "In our tests the cohesive energies of 22 transition metals missed by 0.4 eV per atom on average, and a compound carries its elements' errors in proportion.", "The states at the Fermi level are averaged over about 0.1 eV.", "A label such as Zn1 counts that element's sites, in the structure's order.", "The formation energy is relative to antiferromagnetic δ-Mn (lower in r²SCAN than its usual form) and hcp Zn.", "Our list of phases has no other structure of this formula, so none was compared.", "r²SCAN can give a metal moments that are too large, or that the real one lacks, and can choose the wrong order."], "caution": "Some of these results are doubtful; see the notes after them.", "values": {"formation_energy_eV_per_atom": -0.021, "energy_above_hull_meV_per_atom": 24, "cohesive_energy_eV_per_atom": 1.69, "band_gap_eV": 0.0, "states_at_fermi_level_per_eV_per_atom": 0.29, "unenhanced_sommerfeld_coefficient_mJ_per_K2_per_mol_of_atoms": 0.69, "density_g_per_cm3": 7.58, "volume_Å3_per_atom": 14.06, "magnetic_order": "antiferromagnetic", "kind_of_order_is_decided_in_this_method": true, "net_moment_μB_per_formula_unit": 0.0, "dimensions_of_bonding": 3, "is_polar": false, "nearest_neighbours_Å": {"Zn–Zn": 2.68, "Mn–Zn": 2.71}, "neighbours": {"Mn": "12 Zn (4 at 2.71 and 8 at 2.72 Å) [cuboctahedron]", "Zn1": "10 Zn (4 at 2.70, 2 at 2.71 and 4 at 2.72 Å) and 2 Mn at 2.72 Å [cuboctahedron]", "Zn2": "11 Zn (1 at 2.68, 6 at 2.70 and 4 at 2.72 Å) and 1 Mn at 2.71 Å [cuboctahedron]"}, "shortest_distances_of_other_pairs_Å": {"Mn–Mn": 3.85}, "lowest_mixture_of_other_formulas": [{"formula": "Zn", "share_of_atoms": 0.556}, {"formula": "MnZn3", "space_group": "Pm-3m", "share_of_atoms": 0.444, "formation_energy_eV_per_atom": -0.101, "structure_is_from": "the Materials Project"}], "energy_above_that_mixture_meV_per_atom": 24}, "structure": {"cell": {"a": 8.109, "c": 3.85}, "sites": [["Mn", "2a", 0, 0, 0], ["Zn", "8h", 0.3327, 0.3327, 0], ["Zn", "8i", 0.3345, 0, 0]], "relaxed_in": "r²SCAN", "before_relaxation": {"source": "a calculated one from the Alexandria database", "space_group": "I4/mmm", "cell": {"a": 8.188, "c": 3.895}, "sites": [["Mn", "2a", 0, 0, 0], ["Zn", "8h", 0.3345, 0.3345, 0], ["Zn", "8i", 0.3323, 0, 0]]}}, "notes_on_the_results": {"notes": ["The relaxed crystal is itself among the listed phases, one from Alexandria.", "A non-collinear magnetic order, of which none was calculated, is likely to be lower.", "In its magnetic order, a distortion strains the crystal by up to 0.7% and shifts atoms by up to 0.01 Å, which is averaged out in the structure that is given.", "Its electrons could fill whole bands, but these overlap the next by at least 1.05 eV."]}, "run_times": {"relaxation_and_ground_state": ["The learned potential PET-OMat, first guess at the structure, which DFT may not use (9 atoms): 14 s on 4 vCPUs (AMD EPYC).", "r²SCAN single point, 7 runs (spin-polarised): from 5 s (9 atoms, 81 k-points) to 32 s (18 atoms, 180 k-points, light settings) on 4 vCPUs, summing to 2.2 min.", "r²SCAN single point, 3 runs (spin-polarised): from 7 s (18 atoms, 180 k-points, light settings) to 3.0 min (36 atoms, 384 k-points) on 16 vCPUs (AMD EPYC), summing to 3.7 min.", "r²SCAN single point, 2 runs (spin-polarised): 4 s (18 atoms, 768 k-points) and 5 s (36 atoms, 192 k-points, light settings) on one H100 GPU.", "r²SCAN relaxation (9 atoms, 320 k-points, spin-polarised, 6 steps): 22 s on 4 vCPUs (Intel Xeon 6975P-C).", "r²SCAN relaxation, 4 runs (spin-polarised): from 17 s (18 atoms, 180 k-points, 5 steps) to 3.3 min (36 atoms, 384 k-points, 4 steps) on 16 vCPUs (AMD EPYC), summing to 6.1 min.", "r²SCAN single point with band energies (36 atoms, 384 k-points, bands at 114 k-points, spin-polarised): 3.3 min on 16 vCPUs (AMD EPYC).", "Together these used 3.7 vCPU-hours and 9 s of an H100."]}}